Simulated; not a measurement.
{"formula": "LiTl2MnF6", "space_group": "I4/mmm", "property": "electric field gradients and quadrupole couplings", "method": {"name": "r²SCAN+U (U = 1.7 eV on Mn)", "program": "dft", "known_error": "In our tests on 74 crystals, none a known magnet or with a U, 83 quadrupole couplings lay typically 10% from the measured ones, but small ones can be far off, and in four salts with nearly degenerate d orbitals Fe's Mössbauer splittings were mostly 1.6 to 3 times too large."}, "notes": ["The gradients are for atoms at rest. Vzz is the tensor's principal value of largest size. A coupling is the size of eQVzz/h, for the isotope's tabulated quadrupole moment Q (Stone, IAEA, INDC(NDS)-0833, 2021). A site's number counts its element's sites in the structure's order.", "Spin–orbit coupling is left out, which can move the gradients at and beside Tl. In our tests it moved some heavy elements' by next to nothing, and Bi's in Bi₂Se₃ by over half.", "We haven't compared a gradient at Tl with measurement, so the known error doesn't cover it.", "The gradients are those of the magnetic state, whose order, uneven filling of the orbitals or slight distortion can give a site a gradient or an asymmetry that the structure's symmetry forbids. Where it makes a site's atoms differ, the largest is given. An NQR line leaves out the hyperfine field of that order, which would split it.", "The remaining notes are on the crystal's structure and ground state.", "In our tests on five chlorides and bromides, the gap in r²SCAN with a U was up to 1.5 eV too narrow. We have tested no fluoride, whose gap may be several eV too narrow.", "r²SCAN+U can choose the wrong magnetic order, or give one to a crystal that really has none."], "caution": "The crystal's structure or ground state is in some doubt; see the notes after the results.", "structure": {"cell": {"a": 5.847, "c": 8.262}, "sites": [["Li", "2a", 0, 0, 0], ["Tl", "4d", 0, 0.5, 0.25], ["Mn", "2b", 0, 0, 0.5], ["F", "4e", 0, 0, 0.2396], ["F", "8h", 0.2734, 0.2734, 0]], "relaxed_in": "r²SCAN+U (U = 1.7 eV on Mn)", "starting_structure": "a calculated one from the Open Quantum Materials Database"}, "values": {"sites": {"Li": {"Vzz_1e21_V_per_m2": -0.24, "asymmetry": 0.0, "isotope": "7Li", "quadrupole_coupling_size_MHz": 0.229, "highest_NQR_line_MHz": 0.115}, "Tl": {"Vzz_1e21_V_per_m2": 2.77, "asymmetry": 0.0}, "Mn": {"Vzz_1e21_V_per_m2": -6.95, "asymmetry": 0.0, "Vzz_axis": "along c", "isotope": "55Mn", "quadrupole_coupling_size_MHz": 55.5, "highest_NQR_line_MHz": 16.6}, "F1": {"Vzz_1e21_V_per_m2": 4.35, "asymmetry": 0.0}, "F2": {"Vzz_1e21_V_per_m2": 9.86, "asymmetry": 0.01}}}, "ground_state": {"method": "r²SCAN+U", "program": "dft", "energy_above_hull_meV_per_atom": 10, "magnetic_order": "ferromagnetic", "kind_of_order_is_decided_in_this_method": false}, "notes_on_the_results": {"notes": ["By Löwdin's projections, Mn's d orbitals hold 4.87 electrons, and dxy + dx²−y² − (dxz + dyz)/2 − dz² is −0.54, with z along the axis of Vzz. These counts move charge from anions to cations, so they compare only between sites with like neighbours, and to about 0.03 electron. A positive imbalance makes Vzz more positive, but uneven p orbitals, which aren't counted, often outweigh it.", "The remaining notes are on the crystal's structure and ground state.", "The magnetic order is undecided, since the lowest states are too close to rank with confidence.", "The gap depends on the order: in r²SCAN+U and on the same k-points, another state, with opposed spins and no net moment, has a gap that is 0.20 eV wider.", "The electrons with a U may settle in several states, and this is the lowest that a search found in this cell."]}, "run_times": {"this_property": ["r²SCAN+U single point with electric field gradients (10 atoms, 384 k-points, spin-polarised): 54 s on 4 vCPUs (Intel Xeon).", "r²SCAN+U single point (10 atoms, 384 k-points, spin-polarised): 50 s on 4 vCPUs (Intel Xeon).", "Together these used 6.9 vCPU-minutes."]}}